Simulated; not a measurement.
{"formula": "NiMnS4", "space_group": "Imma", "property": "Bader charges", "method": {"name": "r²SCAN, with Bader's analysis of the density", "program": "our DFT code", "known_error": "In our tests on over 100 crystals, our DFT code's and VASP's mean charges of an element differed by 0.01 e in the median, and by about 0.3 e at most, in perchlorates, where our DFT code's match a calculation with all the electrons."}, "notes": ["Sites are numbered by element in the order of the structure's list, and are given only where an element's atoms differ by 0.05 e or more.", "A Bader charge is not an oxidation state: in a salt it's usually smaller, and in an alloy it also counts how the atoms share the space.", "Our own script averages the atoms' charges, and gives any maximum of the density on a bond between two like atoms of a non-metal or metalloid to those atoms.", "Electrons between the atoms, as in an electride, count as an atom's unless the density has a maximum there.", "The remaining notes are on the crystal's structure and ground state.", "r²SCAN can give a metal moments that are too large, or that the real one lacks, and can choose the wrong order."], "caution": "The crystal's structure or ground state is in some doubt; see the notes after the results.", "values": {"mean_charges_e": {"Ni": 0.76, "Mn": 1.33, "S": -0.52}, "charges_of_unlike_sites_e": {"S1": -0.57, "S2": -0.48}, "mean_basin_volumes_Å3": {"Ni": 9.1, "Mn": 8.9, "S": 22.3}}, "structure": {"cell": {"a": 6.705, "b": 6.755, "c": 9.471}, "sites": [["Ni", "4a", 0, 0, 0], ["Mn", "4c", 0.25, 0.25, 0.25], ["S", "8h", 0, 0.0106, 0.2408], ["S", "8i", 0.2257, 0.25, 0.0051]], "relaxed_in": "r²SCAN", "starting_structure": "a calculated one from the Alexandria database"}, "ground_state": {"method": "r²SCAN", "program": "our DFT code", "energy_above_hull_meV_per_atom": 80, "magnetic_order": "antiferromagnetic"}, "notes_on_the_results": {"notes": ["The remaining notes are on the crystal's structure and ground state.", "The ground state's bands, in r²SCAN, touch or overlap only slightly, and that functional can close a real gap."]}, "run_times": {"this_property": ["Our DFT code, r²SCAN single point with Bader charges (24 atoms, 216 k-points, spin-polarised): 26 s on 16 vCPUs (AMD EPYC)."]}}